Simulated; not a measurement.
{"molecule": "GeH2(OMe)", "what": "The cross section and rate for the ionisation of dihydrido(methoxo)germanium by electrons, with its polarisability, in the gas", "formula": "CH5GeO", "ligands": {"OMe": "methoxo"}, "about": "Each species is calculated as one molecule in vacuum, in its lowest form found. Molecules are chosen to fill series, and some have never been made.", "series": ["The ions of MH2(OMe), in the gas", "The ions of Ge(OMe)X2, in the gas", "The ions of GeH2X, in the gas", "The ions of GeHₙ(OMe), in the gas", "The ions of GeH₃₋ₙ(OMe)ₙ, in the gas", "The ions of GeH2(OMe)ₙ, in the gas"], "method": {"structure": "The lowest form found of the neutral, a doublet, from starts that the learned potential OrbMol-v2 proposed. It was relaxed in ωB97X-D3(BJ), in PySCF.", "cross_section": "The binary-encounter-Bethe (BEB) model of Kim and Rudd (Phys. Rev. A 50, 3954), a formula with no fitted constant, on the binding and kinetic energies of Hartree–Fock orbitals from PySCF 2.15.1. Those are in def2-TZVP. The level with the largest share (96%) of the orbital that ωB97X-D3(BJ)'s ion lacks is moved to ωB97M-V's vertical ionisation energy, as is any that lies above that, and the others keep Hartree–Fock's energies, which are often too deep. The rates depend strongly on those levels, so they're rougher than the peak. It's the total over all the ions that a collision gives, but leaves out excitation followed by autoionisation. Orbitals of like energies are listed together. Atoms beyond Ne have that basis uncontracted, and SBKJC core potentials, after Huo and Kim (Chem. Phys. Lett. 319, 576). Ionisation from those cores is left out.", "on_G₀W₀'s_levels": "The same sum, on ωB97X-D3(BJ)'s orbitals in that basis, with their binding energies from PySCF's G₀W₀ (density-fitted, by analytic continuation), and with no level moved. Each estimates a band of the photoelectron spectrum, without spin–orbit coupling, though beyond about 20 eV a real band often breaks up into satellites. Levels that DFT puts deeper than 40 eV only keep DFT's energies, and are marked so. A level's make-up is Löwdin's, in the free atoms' orbitals. Each spin has levels of its own, which only roughly stand for the ion's multiplets.", "dipole_and_polarisability": "ωB97M-V without its VV10 term, in PySCF, with all electrons in x2c-TZVPPall and diffuse functions. The polarisability is the electronic part alone, from the dipole in small static fields."}, "checks_against_measurements": ["On 13 measured peak cross sections of main-group molecules (etchants, CO2 and halides of Si, Ga, Ge and Sn), BEB on Hartree–Fock's levels is off by a mean of 1.54 Å² (20.6%), and it misses the limits that were set beforehand (20% in values, 50% in their differences, and 85% of those with the right sign). Its mean signed error is -9.8%, and its largest is 3.71 Å². Its differences between related molecules are 38% off, and 10 of the 11 that are clearly not zero have the right sign. On those 13, BEB on G₀W₀'s levels is off by 22.7%, and misses the limits too. On 7 more (alcohols, oxides of nitrogen and C2H2), which are too few to judge, the two are off by 12.5% and 20.6%, or 16.1% and 19.5% with a rough value for SiMe4.", "The rates, and the cross sections away from the peak, aren't checked.", "On 240 measured photoelectron bands up to 20 eV, of 50 small closed-shell molecules with no metal (matched in order), G₀W₀ is off by a mean of 0.24 eV (1.6%) and at most 1.0 eV, which passes the limit of 3% that was set beforehand. On 58 measured first bands of closed shells, many with heavy atoms, G₀W₀ is off by a mean of 0.15 eV (1.3%) and at most 0.5 eV, which passes the limit of 3% that was set beforehand. Radicals' aren't checked.", "On 16 measured polarisabilities (of hydrides, halides, three metallocenes and OsO4), ωB97M-V is off by a mean of 0.31 Å³ (3.6%), which passes the limit of 6% that was set beforehand, as do its trends. It had no case like this one, so this counts as unchecked."], "vertical_ionisation_energy_eV": {"ωB97M-V": 8.28, "PBE0-D3(BJ)": 8.29, "r²SCAN-D4": 8.3, "B2GP-PLYP-D3(BJ)": 8.22, "CCSD(T)": 8.23}, "Hartree–Fock_orbitals_[binding_eV,kinetic_eV,electrons]": [[9.1, 20.1, 1, "moved to the ionisation energy"], [11.9, 49.5, 1], [12.2, 36.8, 1], [12.3, 47.5, 1], [12.8, 27.2, 1], [12.9, 41.2, 1], [13.2, 21.0, 1], [15.5, 35.6, 1], [16.0, 41.7, 1], [16.7, 32.9, 3], [17.0, 35.3, 1], [19.3, 25.5, 1], [20.2, 21.7, 1], [24.9, 40.5, 2], [36.1, 68.6, 2], [306.7, 436.0, 2], [559.0, 794.5, 2]], "BEB_cross_section_Å²": {"10 eV": 0.238, "12 eV": 0.499, "15 eV": 1.33, "20 eV": 3.06, "30 eV": 5.75, "50 eV": 7.89, "70 eV": 8.33, "100 eV": 8.08, "200 eV": 6.38, "500 eV": 3.73, "1000 eV": 2.26}, "its_peak": {"eV": 73, "Å²": 8.33}, "BEB_rate_coefficient_for_Maxwellian_electrons_m³_per_s": {"kT = 2 eV": {"value": 3.1e-16, "with_the_methods'_highest_and_lowest_ionisation_energies": [3e-16, 3.1e-16]}, "kT = 3 eV": {"value": 2e-15, "with_the_methods'_highest_and_lowest_ionisation_energies": [2e-15, 2.1e-15]}, "kT = 5 eV": {"value": 1.2e-14, "with_the_methods'_highest_and_lowest_ionisation_energies": [1.2e-14, 1.2e-14]}, "kT = 10 eV": {"value": 5.9e-14, "with_the_methods'_highest_and_lowest_ionisation_energies": [5.9e-14, 5.9e-14]}}, "on_G₀W₀'s_levels": {"G₀W₀_levels_[binding_eV,kinetic_eV,electrons,make-up]": [[8.5, 23.5, 1, "55% Ge 4p"], [10.8, 51.6, 1, "69% O 2p"], [11.3, 49.0, 2, "60% O 2p, 22% H 1s"], [11.8, 44.8, 1, "50% O 2p, 23% H 1s"], [12.3, 19.6, 1, "52% H 1s, 33% Ge 4p"], [12.7, 18.7, 1, "55% H 1s, 32% Ge 4p"], [14.8, 41.6, 2, "40% O 2p"], [15.6, 31.6, 4, "44% C 2p, 26% H 1s"], [17.9, 24.0, 1, "36% Ge 4s, 27% H 1s"], [18.4, 22.0, 1, "41% Ge 4s, 28% H 1s"], [22.4, 41.4, 2, "36% C 2s, 30% H 1s"], [30.7, 68.6, 2, "64% O 2s"], [280.7, 435.6, 2, "99% C 1s", "DFT's"], [522.8, 793.9, 2, "100% O 1s", "DFT's"]], "BEB_cross_section_Å²": {"10 eV": 0.182, "12 eV": 0.528, "15 eV": 1.53, "20 eV": 3.6, "30 eV": 6.53, "50 eV": 8.79, "70 eV": 9.2, "100 eV": 8.88, "200 eV": 6.96, "500 eV": 4.05, "1000 eV": 2.45}, "its_peak": {"eV": 71, "Å²": 9.2}, "BEB_rate_coefficient_for_Maxwellian_electrons_m³_per_s": {"kT = 2 eV": 3.1e-16, "kT = 3 eV": 2.2e-15, "kT = 5 eV": 1.3e-14, "kT = 10 eV": 6.7e-14}, "agreement": "Its first level, at 8.48 eV, is 2% above ωB97M-V's vertical ionisation energy. Its peak is 10% above that on Hartree–Fock's levels, and its rate at kT = 3 eV is 10% above theirs."}, "in_ωB97M-V": {"dipole_moment_D": 1.13, "mean_polarisability_Å³": 7.91}, "atoms_in_ωB97X-D3(BJ)_Å": "Ge 0.000 0.000 0.000; H -0.663 -1.406 0.009; H -1.018 1.129 0.265; C 1.253 -0.718 -2.355; O 0.567 0.307 -1.659; H 1.286 -0.443 -3.412; H 0.743 -1.686 -2.263; H 2.281 -0.827 -1.992", "run_times": ["ωB97X-D3(BJ) relaxations of a neutral species, with its vibrations, and its single points in four functionals and with spin–orbit coupling, and its ions at that structure, its Hartree–Fock orbitals and its dipole in small fields, in PySCF (8 atoms): 415 s on 4 vCPUs (AMD EPYC).", "ωB97X-D3(BJ) single points of a neutral and its cation, with the neutral's Hartree–Fock orbitals and G0W0 levels, in PySCF (8 atoms): 41 s on 4 vCPUs (Intel Xeon)."]}